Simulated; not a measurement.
{"formula": "Lu3ScO6", "space_group": "R-3", "property": "quasiparticle band gap", "method": {"name": "G₀W₀ from r²SCAN with the DFT code's correction for the incomplete basis and the self-energy's off-diagonal terms, without phonons or spin–orbit coupling, but for the values that name the coupling", "program": "The DFT code, with the basis correction and the off-diagonal terms from", "known_error": "In our tests on 3 compounds of Lu, G₀W₀ from r²SCAN with the basis correction and the self-energy's diagonal alone was 0.5 eV (8%) wider than the one measured band gap, of 5.79 eV. It lay from 0 to 0.12 eV below the 2 measured optical gaps, which excitons can lower, and differed from them by 4% in the median. Spin–orbit coupling was included in 2 of those tests. This record also has the off-diagonal terms, which usually narrow the gaps of Lu's oxides. With them and with spin–orbit coupling, in one compound of Lu, G₀W₀ from r²SCAN was 0.1 eV (1%) wider than the one measured band gap, of 5.79 eV."}, "notes": ["For the gap with spin–orbit coupling, each band edge is moved as the coupling moves it in r²SCAN.", "r²SCAN puts lutetium's filled 4f level too high, so the change that the coupling makes there may be far too large.", "Excitons absorb light below this gap: by some tens of meV in a covalent semiconductor, by up to several tenths of an eV in an oxide, and by 1 to 4 eV where molecular ions or separate groups, such as NO₂⁻ or VO₄³⁻, hold them."], "structure": {"cell": {"a": 9.266, "c": 10.786}, "sites": [["Lu", "18f", 0.0411, 0.2666, 0.2062], ["Sc", "3a", 0, 0, 0], ["Sc", "3b", 0, 0, 0.5], ["O", "18f", 0.0258, 0.2112, 0.4024], ["O", "18f", 0.0279, 0.1865, 0.8771]], "relaxed_in": "r²SCAN", "starting_structure": "a guess, made by putting other elements into another crystal's structure, and relaxing or resizing it with learned potentials"}, "values": {"band_gap_eV": 6.55, "gap_type": "direct", "valence_top_at": "Γ", "conduction_bottom_at": "Γ", "least_direct_gap_eV": 6.55, "numerical_error_eV": 0.25, "quasiparticle_weight_at_valence_top": 0.78, "quasiparticle_weight_at_conduction_bottom": 0.84, "gap_between_the_same_states_in_r²SCAN_eV": 4.77, "gap_between_the_same_states_with_bare_exchange_eV": 15.8, "band_gap_with_spin_orbit_eV": 6.39, "least_direct_gap_with_spin_orbit_eV": 6.39}, "ground_state": {"method": "r²SCAN", "program": "dft", "energy_above_hull_meV_per_atom": 0, "band_gap_eV": 4.77, "magnetic_order": "none"}, "notes_on_the_results": {"notes": ["On 16 k-points, with the screening and the empty bands cut off at 100 eV, G₀W₀'s gap is an unconverged 6.37 eV between the two states that form the edges with the basis correction, but before the bands mix. Extrapolating the mesh, from 8 and 16 points, changes that by 0.00 eV. The DFT code's own correction for the incomplete basis, taken from two further runs on that finer mesh, one without it and one with it and with the program's own choice of bands and screening cutoff, changes it by +0.54 eV. The self-energy's off-diagonal terms, which let the bands mix, are from one more run on that mesh, and change the gap by −0.35 eV. The numerical error is about ±0.25 eV, mostly from the basis. The basis's share of that error isn't measured for this crystal, but is taken as 40% of the correction, and at least 0.25 eV. That of the mixing isn't estimated, and is left out.", "Where r²SCAN mixes Lu's filled 4f levels into the valence top, the off-diagonal terms can undo part of that and raise the top, though no second code has checked by how much.", "The weights Z, the gaps between the same states and any remark on the bands' order are for the states before they mix.", "The compact f levels of Lu converge very slowly with the basis in GW, so where they form a band edge, the gap rests on the DFT code's correction for that basis, and may be off by a few tenths of an eV. Its accuracy isn't established for Lu, where the error may be larger.", "The quasiparticle equation is linearised, but for the off-diagonal terms' effect, which is the difference between its roots with and without them. The weights Z are from the runs without the basis correction.", "The DFT code gives the quasiparticle levels and their correction for the basis, and our own scripts extrapolate them in k-points and interpolate them onto a denser mesh of k-points."]}, "run_times": {"this_property": ["G₀W₀@r²SCAN quasiparticle energies with their ground state (20 atoms, 2×2×2 k-mesh, 729 bands, 100 eV screening cutoff): 2.1 min on 4 vCPUs (Intel Xeon).", "G₀W₀@r²SCAN quasiparticle energies with their ground state (20 atoms, 16 k-points, 729 bands, 100 eV screening cutoff): 80 s on 16 vCPUs (Intel Xeon).", "r²SCAN single point with band energies (20 atoms, 54 k-points, bands at 1 k-point): 20 s on 4 vCPUs (Intel Xeon).", "G₀W₀@r²SCAN quasiparticle energies without the basis correction, with their ground state (20 atoms, 16 k-points, 729 bands, 100 eV screening cutoff): 4.2 min on 4 vCPUs (Intel Xeon).", "G₀W₀@r²SCAN quasiparticle energies with the basis correction, with their ground state (20 atoms, 16 k-points, 566 bands, 101 eV screening cutoff): 4.2 min on 4 vCPUs (Intel Xeon).", "G₀W₀@r²SCAN quasiparticle energies with the basis correction and off-diagonal terms, with their ground state (20 atoms, 16 k-points, 566 bands, 101 eV screening cutoff): 2.9 min on 4 vCPUs (Intel Xeon).", "r²SCAN+SOC single point with band energies (20 atoms, 54 k-points, with a search for the band edges over many further k-points): 58 s on 16 vCPUs (Intel Xeon).", "Together these used 92 vCPU-minutes."]}}